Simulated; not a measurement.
{"formula": "BaTiO3", "space_group": "P4mm", "property": "relaxed structure and ground state", "method": {"name": "r²SCAN0", "program": "dft", "in_general": "The crystal is relaxed with density functional theory in a plane-wave PAW code, using r²SCAN0, a hybrid of r²SCAN with a quarter of exact exchange, with spin. DFT starts from a learned potential's guess (PET-MAD or PET-OMat) where that lies near the starting structure, and from the starting structure too where the guess goes far. A few collinear magnetic orders are tried wherever a moment survives, and the relaxation keeps the starting symmetry unless such an order lowers it. All this is at 0 K, for perfectly ordered crystals, without zero-point energy, spin–orbit coupling, a Hubbard U or long-range dispersion forces. Here r²SCAN relaxes each crystal first and searches its magnetic orders. r²SCAN0 then relaxes it again on a coarser k-mesh, and its energy is corrected to the usual mesh by the change that r²SCAN shows between the two. In HSE06, where we tested it, that leaves an error of about 2 meV per atom in an insulator, and up to 20 in a metal. Where both functionals give a crystal no moments and a gap of over 0.15 eV, and r²SCAN shows that the coarser mesh displaces its structure, that is corrected in the same way."}, "values": {"volume_Å3_per_atom": 12.74, "density_g_per_cm3": 6.08, "band_gap_eV": 4.43, "least_direct_gap_eV": 4.88, "magnetic_order": "none"}, "structure": {"cell": {"a": 3.946, "c": 4.09}, "sites": [["Ba", "1a", 0, 0, 0], ["Ti", "1b", 0.5, 0.5, 0.4811], ["O", "1b", 0.5, 0.5, 0.0406], ["O", "2c", 0.5, 0, 0.5216]], "relaxed_in": "r²SCAN0", "starting_structure": "a measured one from the Crystallography Open Database", "before_relaxation": {"space_group": "P4mm", "cell": {"a": 3.99, "c": 4.023}, "sites": [["Ba", "1a", 0, 0, 0], ["Ti", "1b", 0.5, 0.5, 0.478], ["O", "1b", 0.5, 0.5, 0.021], ["O", "2c", 0.5, 0, 0.512]]}}, "measured": ["Measured at 298 K: a = 3.990 Å and c = 4.023 Å (Aimi et al., Journal of the Ceramic Society of Japan, 2020; COD 1559964). The relaxed volume is 0.6% smaller. In the measured cell, the relaxed fractional coordinates put every atom within 0.05 Å of its measured place."], "notes_on_the_results": {"notes": ["Relaxed BaTiO₃: space group P4mm, 5 atoms in the primitive cell, 12.74 Å³ per atom, 6.08 g/cm³", "Neighbours: Ba has 12 O (4 at 2.78, 4 at 2.80 and 4 at 2.91 Å) [BaO₁₂ cuboctahedron]. Ti has 6 O (1 at 1.80, 4 at 1.98 and 1 at 2.29 Å) [TiO₆ octahedron, uneven bonds, angles 85 to 95°]. O1 has 2 Ti at 1.80 and 2.29 Å (180° apart) and 4 Ba at 2.80 Å. O2 has 2 Ti at 1.98 Å (170° apart) and 4 Ba (2 at 2.78 and 2 at 2.91 Å). The shortest Ba–Ti distance is 3.41 Å, Ba–Ba 3.95 Å and Ti–Ti 3.95 Å.", "Formation energy: −3.460 eV per atom, from bcc Ba (space group Im-3m), ω-Ti (space group P6/mmm; r²SCAN0 puts this form 25 meV per atom lower than hcp Ti) and O₂ molecules.", "Magnetism: no moments.", "r²SCAN had relaxed the crystal to 12.98 Å³ per atom.", "Band gap (r²SCAN0): 4.43 eV, indirect, from A to Γ. The least direct gap is 4.88 eV, at Γ. On this structure r²SCAN's gap is 2.28 eV, and its least direct gap is 2.76 eV."]}, "run_times": {"this_calculation": ["r²SCAN single point, 4 runs (5 atoms): from 4 s (5×5×5 k-mesh) to 8 s (588 k-points) on 4 vCPUs, summing to 25 s.", "r²SCAN relaxation (5 atoms, 128 k-points, 6 steps): 14 s on 4 vCPUs (Intel Xeon).", "r²SCAN0 relaxation (5 atoms, 5×5×5 k-mesh, 8 steps): 46 s on 16 vCPUs (AMD EPYC).", "r²SCAN single point with band energies, 4 runs (5 atoms, 128 k-points): from 3 s (bands at 5 k-points) to 7 s (bands at 109 k-points) on 4 vCPUs (AMD EPYC), summing to 18 s.", "r²SCAN0 single point with band energies (5 atoms, 128 k-points, bands at 5 k-points): 12 s on 16 vCPUs (AMD EPYC).", "Together these used 19 vCPU-minutes."]}}